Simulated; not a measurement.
{"material": "amorphous As₂₂Ge₁₅Se₄₄Te₁₉", "family": "selector and phase-change alloys", "design": {"base": "Se", "second": "As", "second_percent": 22, "third": "Ge", "third_percent": 15, "fourth": "Te", "fourth_percent": 19}, "nominal_atomic_percent": {"As": 22.0, "Ge": 15.0, "Se": 44.0, "Te": 19.0}, "method": "One cell of this glass, which learned potentials quenched from the melt and DFT then relaxed. One cell's values scatter about the glass's. The melts were cooled under a load, which was chosen to bring six trial glasses near their measured densities. So fast a quench leaves more disorder than a real glass has, and the composition may really crystallise or unmix. VASP then calculated the cells in r²SCAN+rVV10 at one k-point, without spin. A cell counts as relaxed if no force is over 0.15 eV/Å. A learned potential proposes how the ions follow a strain or a field, and directions in which it slides are pinned. That can leave one cell's modulus a fifth too high. The moduli are Voigt's averages, an upper bound. Neighbours are counted within 0.4 Å of the sum of their covalent radii but not across four-membered rings, and their means are over the atoms. The mean bond length averages each kind of bond's median. The formation energy is from the elements' crystals and molecules, whose runs had their own cutoff and k-meshes, with no correction. The electrons' responses are plain r²SCAN's. The spectrum is of independent electrons on a finer mesh, with the empty bands raised by HSE06's shift. Tauc's line is fitted where α is 100,000 to 400,000 per cm. The index is at 1550 nm, from that spectrum alone. The index leaves out the defects' absorption, below the Tauc gap or under 0.25 eV in r²SCAN. A nearly gapless cell's index can be a fifth from the others'.", "check_against_measurements": {"summary": "Against measurements on chalcogenide films and glasses, this method's mean error, and its root-mean-square error in a change, were: density 3% low and 4% (32 cases, and 1 with no value); Young's modulus 14% low and 20% (32 cases); index 7% high and 11% (18 cases); dielectric constant κ 4% high and 24% (8 cases, and 2 with no value); Tauc gap 22% low and 29% (27 cases). Over amorphous materials of all sorts, they were 1% high and 2% for 50 bond lengths, and 1% high and 13% for 53 coordination numbers. Between like materials the Tauc gap did no better than predicting no change. There were too few cases to judge dielectric constant κ. No formation energy or thermal conductivity was compared.", "properties": {"density": {"bar": "met", "least_change_taken_as_resolved": "10%"}, "Young's modulus": {"bar": "missed, with an error in a change of 20%, against a bar of 13% and 44% for predicting no change", "least_change_taken_as_resolved": "22%"}, "refractive index": {"bar": "missed, with an error in a change of 11%, against a bar of 3.5% and 22% for predicting no change", "least_change_taken_as_resolved": "13%"}, "mean bond length": {"bar": "missed, with an error in a change of 2.7% among films, against a bar of 2% and 22% for predicting no change", "least_change_taken_as_resolved": "4%"}, "mean coordination number": {"bar": "missed, with an error in a change of 13% (15% among films), against a bar of 10% and 69% for predicting no change", "least_change_taken_as_resolved": "17%"}}, "failed": {"Tauc gap, between like materials": "an error in a change of 29%, against a bar of 9% and 24% for predicting no change"}}, "atoms_in_the_cell": {"As": 22, "Ge": 15, "Se": 44, "Te": 19}, "density_g_per_cm3": 4.672, "youngs_modulus_gpa": 16.582, "mean_coordination": 2.54, "mean_bond_length_angstrom": 2.474, "formation_energy_ev_per_atom": -0.062, "bulk_modulus_gpa": 13.238, "shear_modulus_gpa": 6.421, "failures": [], "structure_from_the_learned_potential": {"cubic_cell_side_angstrom": 14.502, "positions_angstrom": {"As": [[0.752, 7.128, 7.508], [3.112, 5.955, 1.277], [13.687, 11.874, 9.832], [3.797, 12.575, 11.519], [0.077, 0.926, 0.967], [3.083, 5.27, 5.372], [12.108, 2.014, 6.814], [14.106, 13.811, 5.513], [12.453, 3.533, 11.274], [0.674, 1.91, 13.24], [0.374, 11.352, 3.265], [2.465, 6.175, 13.345], [8.294, 9.393, 7.149], [4.969, 3.031, 3.342], [4.878, 8.085, 8.22], [7.747, 8.016, 10.947], [8.832, 4.832, 1.144], [13.418, 0.889, 8.654], [12.212, 6.662, 0.677], [4.561, 12.428, 0.983], [3.129, 10.556, 10.1], [4.821, 9.95, 1.181]], "Ge": [[9.131, 3.732, 4.887], [10.36, 6.444, 6.707], [2.463, 14.124, 8.832], [10.805, 2.047, 14.066], [3.743, 4.122, 12.76], [6.007, 6.871, 13.777], [10.873, 14.04, 9.762], [1.905, 8.008, 2.037], [6.722, 6.047, 6.133], [7.813, 11.846, 1.547], [10.883, 7.378, 10.256], [14.09, 8.655, 10.438], [5.168, 1.958, 10.187], [8.144, 0.707, 11.756], [5.936, 14.38, 3.779]], "Se": [[1.352, 13.528, 3.898], [14.171, 2.927, 9.718], [5.446, 10.197, 9.225], [10.123, 8.651, 5.827], [1.392, 4.827, 7.008], [9.296, 2.93, 2.532], [8.365, 11.311, 5.742], [1.228, 7.029, 9.869], [12.585, 7.536, 11.896], [11.975, 6.294, 8.446], [8.82, 2.735, 10.683], [3.255, 9.721, 3.02], [8.898, 0.61, 14.047], [11.183, 12.709, 7.679], [7.148, 2.685, 9.039], [13.061, 9.777, 8.62], [11.852, 12.292, 11.242], [6.051, 8.383, 6.052], [2.764, 3.097, 4.362], [10.213, 4.318, 13.717], [9.156, 6.032, 11.122], [8.347, 5.822, 7.839], [9.994, 11.144, 0.911], [6.749, 12.702, 6.714], [4.684, 0.373, 8.476], [8.128, 13.652, 3.063], [11.275, 5.159, 5.018], [5.31, 6.85, 1.565], [6.814, 9.939, 2.544], [8.499, 13.375, 10.366], [3.395, 3.514, 10.457], [1.108, 0.997, 7.435], [6.538, 12.481, 14.131], [0.41, 10.594, 11.55], [4.896, 4.814, 7.004], [7.545, 5.51, 4.051], [0.661, 8.871, 0.14], [5.808, 1.031, 12.266], [4.616, 0.948, 2.119], [13.56, 1.566, 4.912], [12.057, 1.329, 12.186], [2.848, 2.436, 14.209], [1.966, 14.101, 11.145], [14.405, 10.43, 5.402]], "Te": [[12.415, 11.991, 4.018], [13.726, 13.076, 0.154], [2.638, 11.854, 13.771], [7.893, 8.608, 13.512], [10.191, 0.257, 6.509], [11.259, 13.386, 1.584], [2.781, 8.557, 6.622], [10.133, 6.972, 2.132], [6.364, 1.912, 5.29], [12.248, 1.967, 1.765], [0.217, 7.311, 3.874], [9.676, 9.663, 10.091], [4.113, 7.892, 12.344], [4.709, 12.557, 5.199], [14.109, 4.303, 13.186], [6.318, 4.349, 13.154], [2.181, 11.72, 7.946], [14.044, 5.279, 2.167], [12.857, 9.159, 1.12]]}}, "structure_relaxed_by_dft": {"cubic_cell_side_angstrom": 14.534, "positions_angstrom": {"As": [[0.852, 7.275, 7.357], [2.966, 5.993, 1.309], [13.901, 11.92, 9.71], [3.898, 12.663, 11.513], [0.072, 0.853, 0.958], [3.19, 5.314, 5.342], [11.63, 2.031, 7.063], [14.442, 14.228, 6.054], [12.334, 3.393, 11.285], [0.608, 1.795, 13.21], [0.427, 11.881, 3.302], [2.331, 6.136, 13.382], [8.38, 9.441, 7.022], [4.974, 3.029, 3.353], [4.923, 8.09, 8.232], [7.816, 7.884, 10.904], [8.847, 4.72, 1.236], [12.765, 0.639, 8.737], [12.272, 6.608, 0.626], [4.601, 12.478, 0.952], [3.286, 10.577, 10.128], [4.8, 10.013, 1.065]], "Ge": [[9.214, 3.687, 4.966], [10.479, 6.397, 6.725], [2.604, 14.143, 8.736], [10.803, 1.993, 14.234], [3.627, 4.098, 12.751], [5.864, 6.915, 13.809], [10.898, 13.855, 9.782], [1.827, 8.134, 1.946], [6.836, 5.935, 6.201], [7.832, 11.869, 1.471], [11.088, 7.448, 10.295], [14.263, 8.705, 10.381], [5.198, 1.908, 10.271], [8.17, 0.884, 12.0], [5.874, 14.358, 3.761]], "Se": [[1.332, 14.018, 4.11], [13.947, 2.482, 9.761], [5.579, 10.195, 9.23], [10.093, 8.512, 5.668], [1.405, 4.952, 6.883], [9.43, 2.828, 2.634], [8.346, 11.255, 5.459], [1.396, 7.148, 9.713], [12.833, 7.568, 11.892], [12.151, 6.423, 8.428], [8.711, 2.927, 10.918], [3.236, 9.826, 2.892], [8.825, 0.649, 14.287], [10.772, 12.724, 7.665], [7.205, 2.619, 9.151], [13.188, 9.818, 8.587], [12.034, 12.32, 11.201], [6.206, 8.315, 6.102], [2.773, 3.148, 4.356], [10.205, 4.253, 13.816], [9.423, 6.058, 11.154], [8.498, 5.691, 7.881], [10.033, 11.207, 0.879], [6.794, 12.619, 6.594], [4.906, 0.186, 8.645], [8.071, 13.664, 3.021], [11.391, 5.08, 5.056], [5.222, 6.875, 1.571], [6.851, 9.919, 2.381], [8.601, 13.663, 10.466], [3.34, 3.41, 10.452], [1.426, 1.12, 7.362], [6.561, 12.535, 14.084], [0.489, 10.686, 11.485], [4.94, 4.81, 7.058], [7.549, 5.42, 4.074], [0.58, 9.018, 0.049], [5.794, 0.993, 12.38], [4.56, 0.946, 2.139], [13.364, 1.745, 5.35], [11.981, 1.228, 12.327], [2.766, 2.391, 14.199], [2.032, 14.119, 11.048], [0.188, 10.617, 5.353]], "Te": [[12.542, 11.889, 4.186], [13.508, 13.102, 0.203], [2.675, 11.994, 13.755], [7.826, 8.568, 13.436], [9.785, 0.266, 6.49], [11.223, 13.394, 1.809], [2.969, 8.553, 6.456], [10.152, 6.879, 2.075], [6.345, 1.83, 5.294], [12.342, 1.957, 1.838], [0.148, 7.536, 3.842], [9.716, 9.629, 10.195], [3.928, 7.902, 12.398], [4.666, 12.545, 5.2], [14.125, 4.212, 13.025], [6.187, 4.41, 13.148], [2.305, 11.688, 7.952], [14.155, 5.379, 2.181], [12.801, 9.134, 1.052]]}}, "run_times": ["melt and quench on a learned NEP in LAMMPS, and an anneal on PET-MAD-S 1.6, 6 runs (100 atoms): 754 to 1,380 s each on 4 vCPUs (AMD EPYC).", "r²SCAN+rVV10 relaxation in VASP, 6 runs (100 atoms): 499 to 1,626 s each on 16 vCPUs (AMD EPYC).", "r²SCAN response to a field in VASP, 4 runs (100 atoms): 1,269 to 2,968 s each on 16 vCPUs (AMD EPYC, Intel Xeon).", "r²SCAN+rVV10 force constants in VASP, 4 runs (100 atoms): 505 to 606 s each on 16 vCPUs (AMD EPYC, Intel Xeon).", "r²SCAN+rVV10 elastic constants in VASP, 6 runs (100 atoms): 985 to 1,586 s each on 16 vCPUs (AMD EPYC, Intel Xeon).", "HSE06 levels in VASP, 4 runs (100 atoms): 171 to 206 s each on 16 vCPUs (AMD EPYC, Intel Xeon).", "r²SCAN optical spectrum in VASP, 4 runs (100 atoms): 473 to 703 s each on 16 vCPUs (AMD EPYC, Intel Xeon)."]}